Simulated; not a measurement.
{"formula": "LiBaMnS3", "space_group": "P2_1/m", "property": "Bader charges", "method": {"name": "r²SCAN, with Bader's analysis of the density", "program": "our DFT code", "known_error": "In our tests on over 100 crystals, our DFT code's and VASP's mean charges of an element differed by 0.01 e in the median, and by about 0.3 e at most, in perchlorates, where our DFT code's match a calculation with all the electrons."}, "notes": ["Sites are numbered by element in the order of the structure's list, and are given only where an element's atoms differ by 0.05 e or more.", "A Bader charge is not an oxidation state: in a salt it's usually smaller, and in an alloy it also counts how the atoms share the space.", "Our own script averages the atoms' charges, and gives any maximum of the density on a bond between two like atoms of a non-metal or metalloid to those atoms.", "The remaining notes are on the crystal's structure and ground state.", "r²SCAN can choose the wrong magnetic order, or give one to a crystal that really has none."], "caution": "The crystal's structure or ground state is in some doubt; see the notes after the results.", "structure": {"cell": {"a": 6.532, "b": 6.497, "c": 6.899, "beta": 117.03}, "sites": [["Li", "2e", 0.0373, 0.25, 0.1401], ["Ba", "2e", 0.7169, 0.25, 0.5004], ["Mn", "2e", 0.4379, 0.25, 0.9073], ["S", "2e", 0.2111, 0.25, 0.5214], ["S", "4f", 0.2908, 0.0002, 0.0556]], "relaxed_in": "r²SCAN", "starting_structure": "a calculated one from the Alexandria database"}, "values": {"mean_charges_e": {"Li": 0.89, "Ba": 1.53, "Mn": 1.26, "S": -1.23}, "charges_of_unlike_sites_e": {"S1": -1.39, "S2": -1.14}, "mean_basin_volumes_Å3": {"Li": 3.5, "Ba": 27.5, "Mn": 10.8, "S": 29.5}}, "ground_state": {"method": "r²SCAN", "program": "our DFT code", "energy_above_hull_meV_per_atom": 29, "magnetic_order": "antiferromagnetic"}, "notes_on_the_results": {"notes": ["The remaining notes are on the crystal's structure and ground state.", "The crystal's relaxation began in space group Cmcm with 12 atoms in the primitive cell, and didn't keep that symmetry.", "Without a U, the gap in r²SCAN of a compound with moments on an open d shell can be several times too narrow."]}, "run_times": {"this_property": ["Our DFT code, r²SCAN single point with Bader charges (24 atoms, 90 k-points, spin-polarised): 50 s on 16 vCPUs (Intel Xeon)."]}}